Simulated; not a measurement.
{"formula": "Sr2InSbO6", "space_group": "P2_1/c", "property": "refractive index and optical absorption", "method": {"name": "r²SCAN by independent particles, moved to HSE06's gap, without excitons, local fields, phonons or spin–orbit coupling", "program": "dft", "known_error": "In our tests on 54 crystals with direct gaps over 1.2 eV, it missed the refractive index measured below the gap by 3% on average, while Abbe numbers were about a quarter too high, and absorption near the edge was often only half the measured."}, "notes": ["If p, d or f levels of Sb form a band edge, spin–orbit coupling mixes them, which can brighten a weak or forbidden transition, though not one that parity forbids.", "The onsets share the error of HSE06's gap. In our tests on 31 oxides and halides of Zn, Cd, Ga, In, Ge, Sn or Sb, HSE06's gap was nearly always narrower than the measured one, by 0.55 eV on average.", "The remaining notes are on the crystal's structure and ground state.", "The gap in r²SCAN is typically 20 to 30% too narrow, by our tests."], "caution": "The crystal's structure or ground state is in some doubt; see the notes after the results.", "structure": {"cell": {"a": 5.736, "b": 5.754, "c": 9.925, "beta": 125.2}, "sites": [["Sr", "4e", 0.2563, 0.0298, 0.75], ["In", "2a", 0, 0, 0], ["Sb", "2d", 0.5, 0, 0.5], ["O", "4e", 0.1901, 0.016, 0.2604], ["O", "4e", 0.2628, 0.7064, 0.0362], ["O", "4e", 0.3338, 0.2258, 0.038]], "relaxed_in": "r²SCAN", "starting_structure": "a calculated one from the Materials Project"}, "values": {"refractive_index_at_long_wavelengths": 1.92, "electronic_permittivity": 3.69, "refractive_index_at_589_nm": 1.96, "refractive_index_at_589_nm_by_polarisation": {"along b": 1.96, "perpendicular to the ab plane": 1.96, "along a": 1.97}, "birefringence_at_long_wavelengths": 0.01, "birefringence_at_589_nm": 0.011, "abbe_number": 32, "onset_of_direct_absorption_at_1_per_μm_eV": 4.09, "onset_above_band_gap_eV": 0.53, "onset_of_direct_absorption_at_10_per_μm_eV": 4.51, "direct_absorption_at_589_nm_per_μm": 0, "efficiency_of_an_ideal_solar_cell_0.5_μm_thick_by_direct_absorption_percent": 0.0}, "measured": ["The measured optical gap is about 4 eV, leaving aside a weak absorption at lower energies, at room temperature, by diffuse reflectance, on a powder, taken here to be of the form with space group P2_1/c (Jin et al., “Structure and Properties of the Sr₂In₁-xSnxSbO6 Double Perovskite”).", "A measured optical gap includes the effect of vibrations, which usually narrow it, by as much as 1 eV in the widest gaps. The exciton's binding lowers it too, and only some calculations include that. It can lie above a calculated one where the gap is indirect or forbidden, or where it is read from a Tauc plot, which depends on the kind of transition that is assumed."], "ground_state": {"method": "r²SCAN", "program": "dft", "energy_above_hull_meV_per_atom": 0, "magnetic_order": "none"}, "notes_on_the_results": {"notes": ["Every transition is moved up by 0.92 eV, which makes the least direct gap 3.61 eV, as in HSE06. The band gap in HSE06 is 3.56 eV, and without phonons nothing is absorbed between the two.", "The transition across r²SCAN's least direct gap, at Γ, is forbidden or nearly so: its Kane energy 2|p|²/m is under 0.01 eV. The first transition at that point whose mean Kane energy is 1 eV or more lies 0.48 eV higher.", "Direct absorption that is under 1 per μm, but can still matter in a thick piece, begins at the least direct gap of 3.61 eV.", "The polarisations' onsets lie close together: their spread, from where one reaches 1 per μm to where all do, is 0.07 eV.", "Up to 11 eV, the mean ε₂, smoothed, has a peak of 5.1 at 9.6 eV.", "The remaining notes are on the crystal's structure and ground state.", "Learned potentials relaxed some other structures of this formula and put them higher, and DFT didn't calculate them, so one may still be lower."]}, "run_times": {"this_property": ["HSE06 single point with band energies (20 atoms, 36 k-points, bands at 1 k-point): 28 s on 16 vCPUs (AMD EPYC).", "r²SCAN single point with independent-particle optics, 2 runs (20 atoms, 72 k-points): 25 s (1 k-point for the optics, 52 empty bands) and 8.4 min (79 empty bands) on 4 vCPUs (AMD EPYC).", "Together these used 43 vCPU-minutes."]}}